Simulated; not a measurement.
{"step": "Al(C2H5)3* → Al(C2H5)2* + C2H5*", "face": "RhAl(110)", "about": "Part of a network of reactions for the thermal atomic layer deposition of RhAl on itself. The slab was cut from the crystal at rev-vdW-DF2's lattice (a = 2.990 Å), and is 6.4 Å thick, with its lowest 50% of atoms held and Al and Rh outermost. In rev-vdW-DF2 it had the lowest surface energy of 8 endings of 5 low-index faces that aren't polar, each in its smallest cell, at chemical potentials midway between those of the film's equilibria with its two neighbouring solids. In rev-vdW-DF2's tests of this slab with Cl, CO and an adatom, a finer k-mesh than the energies' moved an energy of adsorption by up to 0.04 eV (2.3%), a wider cell (where the site was the same) by 0.009 eV (0.5%), and more held layers by 0.06 eV (3.7%), where the percentages are of those energies' mean size.", "method": "Plane-wave PAW DFT in our DFT code. rev-vdW-DF2 made the structures and vibrations, from starts that learned potentials proposed, and r²SCAN+rVV10, optB88-vdW and RPBE are single points on those structures. optB88-vdW is close kin to rev-vdW-DF2, so their agreement shows little, and RPBE has no dispersion, so it binds large fragments too weakly. A star marks what is adsorbed. Each fragment is alone in its cell on a clean face, where a film that grows is crowded and rough. Energies are electronic, with no zero-point energy unless they say so. The slab is Al32Rh32, with its lowest 32 atoms held, in a cell of 1.01 nm² by 25 Å, with a dipole correction. Its k-mesh is 2×2 shifted for structures and 3×3 for energies, which are extrapolated from a Gaussian smearing of 0.2 eV. Each energy had a search for lower electronic states. rev-vdW-DF2's also tested for a magnet, and the other methods have spin only where it found one. Wavenumbers are with the slab held still, so by the reduced mass the stretch of a bond to one of its atoms is too low, by up to about half where that atom is much the lighter. Reactants and products are each at their lowest found, and apart, from runs that aren't among those timed here. For a metal complex that any cycle doses, a whole silane, H2, O2, O3 and N2O, that is only among the forms in which it lands from the gas. Free molecules and solids were relaxed in rev-vdW-DF2 too, in cells and meshes of their own, and each method has one cutoff for them and the slab. Atoms count as bonded within 1.22 times the sum of their covalent radii plus 0.1 Å, and hollows of different stacking aren't told apart.", "search": "The learned potential PET-MAD began 18 scans and 40 guesses with the bonds half made, and refined the lowest, which it also tried at 24 other places. Another learned potential climbed from 32 copies of the lowest tops. DFT tried 3 of the lowest paths, and a lower one may exist. Moves between sites and conformers are taken to be faster than the step. One calculator jumped between all these structures, which is the likely cause of any warning on its trajectory's energy.", "known_errors": ["Against 15 barriers of small molecules on Ru, Rh, Ir and NiAl, derived from measurements (three are those of functionals that match molecular beams, one of them RPBE), the mean absolute error was 0.41 eV (46% of the mean size) in rev-vdW-DF2, 0.50 (55%) in r²SCAN+rVV10, 0.35 (39%) in optB88-vdW and 0.16 (18%) in RPBE. On average rev-vdW-DF2 put the 7 from the gas 0.56 eV (77%) too low, the 5 splittings on the surface 0.29 eV (31%) too low and the 3 recombinations 0.28 eV (22%) too high. In rev-vdW-DF2, 29 differences between them of over 0.2 eV (0.87 on average) were 58% off, and 86% had the right sign. So rev-vdW-DF2 missed our pass mark (0.2 eV and 25%, with differences under 50% off and 85% right in sign). RPBE met it. Trends between faces are barely tested. No measured case had a halogen, a precursor or a large ligand, or was on Mo or a silicide.", "In all 26 whole reactions that were checked against tabulated enthalpies (of metal halides, carbonyls and RuO₄), all four methods put the way from the gaseous precursor to the film too far uphill, by a mean 1.6 to 1.9 eV a molecule (47% to 57% of the mean size). Their spread doesn't show this error, and how it's shared among the steps is unknown.", "A random 162 steps were searched again on PET-MAD alone, about three times as hard and from another seed. In rev-vdW-DF2 its top was over 0.1 eV lower (about 14% of a typical barrier) in 24, and that much higher in 11. Only 10 of the lower ones were converged saddles that lead to the products, and those were at most 0.5 eV lower.", "As a test of the program alone, VASP made r²SCAN+rVV10 single points on the same structures for 1099 steps of smaller fragments without spin. Its barriers differed from our DFT code's by a mean 0.004 eV (0.6% of their mean size), and by at most 0.03."], "outcome": "The top is a saddle that was converged on DFT's forces, with a negative curvature along its mode. DFT relaxations from its two sides gave the structures before and after it. Those could stop at 0.05 eV/Å, so either may be a shelf and no true minimum.", "top_above_the_reactants_eV": {"r²SCAN+rVV10": 0.14, "optB88-vdW": 0.29, "RPBE": 0.36}, "top_above_the_free_molecule_eV": {"r²SCAN+rVV10": -1.84, "optB88-vdW": -1.43, "RPBE": 0.2, "signs": "differ, but only by RPBE's"}, "reaction_energy_eV": {"rev-vdW-DF2": -0.13, "r²SCAN+rVV10": -0.16, "optB88-vdW": -0.06, "RPBE": -0.29, "range": "0.23 eV, 144% of their mean size (0.10 eV without RPBE)", "signs": "agree"}, "rates": {"about": "By transition-state theory, at kT/h over the highest in free energy of the top and the two sides, with no tunnelling, diffusion or count of equivalent paths. Where two fragments meet, a constant is per site, and is to be multiplied by both coverages. The adsorbate's atoms vibrate harmonically on a rigid slab, with imaginary modes and those under 50 cm⁻¹ raised to that, which understates the entropy of what is loosely bound.", "°C": [200, 300, 400], "forward": {"rev-vdW-DF2_zero_point_change_to_the_top_eV": -0.02, "rev-vdW-DF2_prefactor_over_the_top_at_300_°C_per_s": "2.5e+12", "log10_rate_constant_per_s": {"rev-vdW-DF2": [10.1, 10.5, 10.8], "r²SCAN+rVV10": [11.1, 11.4, 11.5], "optB88-vdW": [9.5, 10.0, 10.4], "RPBE": [8.8, 9.4, 9.9], "range": [2.3, 2.0, 1.6], "range_without_RPBE": [1.6, 1.4, 1.1]}}, "backward": {"rev-vdW-DF2_zero_point_change_to_the_top_eV": -0.04, "rev-vdW-DF2_prefactor_over_the_top_at_300_°C_per_s": "2.9e+11", "log10_rate_constant_per_s": {"rev-vdW-DF2": [7.9, 8.5, 9.0], "r²SCAN+rVV10": [8.7, 9.2, 9.5], "optB88-vdW": [8.1, 8.7, 9.1], "RPBE": [5.0, 6.1, 6.9], "range": [3.7, 3.1, 2.6], "range_without_RPBE": [0.8, 0.7, 0.5]}}, "from_the_gas": {"about": "Of an ideal gas that is trapped at every collision, and then either leaves or takes this step, on 15 sites a nm².", "collisions_per_site_and_s_at_10_Pa": [7600.0, 6900.0, 6300.0], "log10_chance_per_collision": {"rev-vdW-DF2": [0.0, 0.0, 0.0], "r²SCAN+rVV10": [0.0, 0.0, 0.0], "optB88-vdW": [0.0, 0.0, 0.0], "RPBE": [-9.0, -8.6, -8.2], "range": [9.0, 8.6, 8.2], "range_without_RPBE": [0.0, 0.0, 0.0]}}}, "in_rev-vdW-DF2": {"apart": {"Al(C2H5)3*": "Al to 1 Al and 2 Rh; C to 1 Rh", "Al(C2H5)2*": "Al to 2 Al and 2 Rh; C to 1 Rh", "C2H5*": "C to 1 Rh"}, "along_the_path": {"before": {"eV_against_the_top_on_the_structures_mesh": -0.22, "parting_Al1–C2_Å": 2.04, "bonded": "Al to 1 Al and 2 Rh; C to 1 Rh"}, "top": {"eV_against_the_top_on_the_structures_mesh": 0.0, "parting_Al1–C2_Å": 2.68, "bonded": "Al to 2 Al and 2 Rh; C to 1 Al; C to 1 Rh"}, "after": {"eV_against_the_top_on_the_structures_mesh": -0.08, "parting_Al1–C2_Å": 3.28, "bonded": "Al to 2 Al and 2 Rh; C to 1 Al and 1 Rh; C to 1 Rh"}}, "at_the_top": {"bonds_to_the_slab_Å": {"Al1–Rh(s)": [2.46, 2.52], "Al1–Al(s)": [2.68, 3.1], "C2–Al(s)": [2.12], "C9–Rh(s)": [2.32]}, "own_bonds_Å": {"C2–C5": 1.53, "Al1–C9": 2.26, "C9–C12": 1.53, "Al1–C16": 1.98, "C16–C19": 1.53}, "bader_charge_e": 0.14, "bader_charges_e": {"Al1": 1.99, "C2": -0.65, "C5": 0.02, "C9": -0.44, "C12": 0.02, "C16": -0.65, "C19": 0.04}, "work_function_eV": {"clean": 5.05, "with_it": 4.28}, "d_band_centre_of_the_bonded_atoms_when_clean_eV": -1.61, "largest_move_of_a_slab_atom_Å": 0.23, "wavenumbers_cm-1": "129i 54 59 77 93 103 135 146 160 178 189 195 206 210 222 243 267 340 362 371 481 518 580 595 846 883 905 927 938 948 978 980 994 1136 1150 1162 1173 1201 1212 1346 1350 1361 1371 1389 1394 1400 1416 1428 1430 1445 1458 2594 2816 2853 2873 2900 2909 2912 2924 2926 2946 2953 2966 2976 2979 2992", "structure_Å": "Al1 0.00 0.00 1.91; C2 -1.94 1.84 2.07; H3 -1.10 1.96 2.79; H4 -2.17 2.93 1.90; C5 -3.15 1.20 2.76; H6 -3.00 0.12 2.95; H7 -4.06 1.29 2.13; H8 -3.38 1.68 3.73; C9 1.64 1.50 2.30; H10 2.01 2.53 2.13; H11 0.82 1.71 3.02; C12 2.73 0.68 3.00; H13 3.70 0.77 2.48; H14 2.88 1.02 4.04; H15 2.52 -0.40 3.03; C16 -0.29 -0.76 3.72; H17 0.48 -1.55 3.83; H18 -1.24 -1.32 3.64; C19 -0.30 0.14 4.96; H20 0.65 0.67 5.09; H21 -1.10 0.90 4.90; H22 -0.48 -0.44 5.88; Al(s) -1.53 1.21 0.08; Al(s) 2.02 -1.29 -0.05; Rh(s) -0.58 -1.23 -0.14; Rh(s) 1.18 1.21 0.04"}}, "run_times": ["a search for a fragment's poses with the learned potential PET-MAD (86 atoms): 1,067 s on 16 vCPUs (AMD EPYC).", "a search for a step's saddles with the learned potential PET-MAD (86 atoms): 948 s on 16 vCPUs (AMD EPYC).", "rev-vdW-DF2 search for a saddle and its ends in our DFT code, with the learned potential PET-MAD choosing the steps, 2 runs (86 atoms): 99 to 1,083 s each on 16 vCPUs (AMD EPYC).", "rev-vdW-DF2 relaxation of a slab in our DFT code (64 atoms): 21 s on 16 vCPUs (AMD EPYC).", "rev-vdW-DF2 single point on a slab in our DFT code, with a search for lower electronic states, 3 runs (64 to 86 atoms): 12 to 393 s each on 16 vCPUs (AMD EPYC, Intel Xeon).", "r²SCAN+rVV10 single point on a slab in our DFT code, with a search for lower electronic states, 2 runs (64 to 86 atoms): 72 to 138 s each on 16 vCPUs (AMD EPYC, Intel Xeon).", "optB88-vdW single point on a slab in our DFT code, with a search for lower electronic states, 2 runs (64 to 86 atoms): 21 to 39 s each on 16 vCPUs (AMD EPYC).", "RPBE single point on a slab in our DFT code, with a search for lower electronic states, 2 runs (64 to 86 atoms): 18 to 30 s each on 16 vCPUs (AMD EPYC).", "searches for saddles and their ends with a learned potential, and not DFT (86 atoms): 7 s on one shared H100.", "rev-vdW-DF2 force constants of an adsorbate by finite differences in our DFT code, 4 runs (86 atoms): 312 to 478 s each on 16 vCPUs (AMD EPYC, Intel Xeon)."]}